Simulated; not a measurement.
{"formula": "SrRh2Zn5", "space_group": "Immm", "property": "relaxed structure and formation energy", "method": {"name": "r²SCAN", "program": "dft", "known_error": "On alloys and other crystals with few anions or none in our tests, it missed measured formation enthalpies by 0.05 eV per atom and volumes by 1.5% on average. Its competing phases and elements may have used any of our builds. Put on one zero, their energies agreed within 0.13 meV per atom in nine of ten, but about one magnetic run in fifty ended in another state."}, "notes": ["A learned potential took the relaxation's first steps, and DFT finished it. No distortion of lower symmetry was looked for, except any that an order of spins or orbitals brings, so the crystal may be unstable against one.", "The hull is built from a list of measured and predicted phases of these elements, in the same method. Most of those were relaxed by a learned potential and then loosely by DFT, which in a few left the potential's cell as it was.", "In our tests the cohesive energies of 22 transition metals missed by 0.4 eV per atom on average, and a compound carries its elements' errors in proportion.", "The states at the Fermi level are averaged over about 0.1 eV.", "A label such as Zn1 counts that element's sites, in the structure's order.", "The formation energy is relative to fcc Sr (ferromagnetic in r²SCAN, unlike the real metal; the moments lower that metal by about 8 meV per Sr atom), fcc Rh and hcp Zn.", "Our list of phases has no other structure of this formula, so none was compared."], "structure": {"cell": {"a": 4.094, "b": 7.286, "c": 9.991}, "sites": [["Sr", "2a", 0, 0, 0], ["Rh", "4j", 0.5, 0, 0.258], ["Zn", "2d", 0.5, 0, 0.5], ["Zn", "8l", 0, 0.1814, 0.332]], "relaxed_in": "r²SCAN", "before_relaxation": {"source": "a calculated one from the Alexandria database", "space_group": "Immm", "cell": {"a": 4.094, "b": 7.397, "c": 10.054}, "sites": [["Sr", "2a", 0, 0, 0], ["Rh", "4j", 0.5, 0, 0.255], ["Zn", "2d", 0.5, 0, 0.5], ["Zn", "8l", 0, 0.1824, 0.3375]]}}, "values": {"formation_energy_eV_per_atom": -0.328, "energy_above_hull_meV_per_atom": 73, "cohesive_energy_eV_per_atom": 2.83, "band_gap_eV": 0.0, "states_at_fermi_level_per_eV_per_atom": 0.36, "unenhanced_sommerfeld_coefficient_mJ_per_K2_per_mol_of_atoms": 0.85, "density_g_per_cm3": 6.91, "volume_Å3_per_atom": 18.62, "magnetic_order": "none", "dimensions_of_bonding": 3, "is_polar": false, "nearest_neighbours_Å": {"Rh–Zn": 2.42, "Sr–Rh": 3.29}, "neighbours": {"Sr": "4 Rh at 3.29 Å, 14 Zn (8 at 3.52, 4 at 3.57 and 2 at 3.64 Å) and 2 Sr at 4.09 Å", "Rh": "7 Zn (1 at 2.42, 2 at 2.49 and 4 at 2.55 Å) and 2 Sr at 3.29 Å", "Zn1": "2 Rh at 2.42 Å (180° apart), 8 Zn at 2.96 Å and 2 Sr at 3.64 Å", "Zn2": "3 Rh (1 at 2.49 and 2 at 2.55 Å), 5 Zn (1 at 2.64, 2 at 2.81 and 2 at 2.96 Å) and 3 Sr (2 at 3.52 and 1 at 3.57 Å) [1 more Zn at 3.36 Å]"}, "lowest_mixture_of_other_formulas": [{"formula": "SrRh2Zn3", "space_group": "Cmcm", "share_of_atoms": 0.536, "formation_energy_eV_per_atom": -0.454, "structure_is_from": "Alexandria"}, {"formula": "Rh2Zn5", "space_group": "Pbam", "share_of_atoms": 0.25, "formation_energy_eV_per_atom": -0.411, "structure_is_by_analogy": true}, {"formula": "SrZn5", "space_group": "Pnma", "share_of_atoms": 0.214, "formation_energy_eV_per_atom": -0.26, "structure_is_from": "the Materials Project"}], "energy_above_that_mixture_meV_per_atom": 73}, "notes_on_the_results": {"notes": ["No lower state came from starting with parallel or opposed spins."]}, "run_times": {"relaxation_and_ground_state": ["The learned potential PET-MAD, first guess at the structure, which DFT may not use (8 atoms): 11 s on 4 vCPUs (Intel Xeon).", "r²SCAN single point, 7 runs (8 atoms): from 9 s (72 k-points, spin-polarised) to 23 s (576 k-points) on 4 vCPUs, summing to 1.8 min.", "r²SCAN single point, 4 runs (16 atoms, 144 k-points, spin-polarised, light settings): 11 to 14 s each on 16 vCPUs, summing to 49 s.", "r²SCAN relaxation, 2 runs (8 atoms, 6 steps): 9 s (288 k-points) and 16 s (576 k-points) on 16 vCPUs (AMD EPYC).", "r²SCAN single point with band energies (8 atoms, 288 k-points, bands at 244 k-points): 19 s on 16 vCPUs (Intel Xeon).", "Together these used 33 vCPU-minutes."]}}